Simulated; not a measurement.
{"formula": "MnAu2", "space_group": "I4/mmm", "property": "surface energy and work function", "of": {"face": "(1 1 0)", "termination": "MnAu2, with MnAu2 at 2.39 Å beneath it as cut"}, "method": {"name": "r²SCAN on a slab", "program": "dft", "known_error": "In our r²SCAN tests on four faces of Fe and Ni, work functions were 0.25 to 1.0 eV too low, and Fe's mean surface energy matched measurement; other magnets' are untested."}, "notes": ["The slab was started in the crystal's magnetic order, and no other was tried at the face.", "The surface stress is rough: in our test on one face of a metal, it went from 0.8 to 1.9 N/m with the mesh and the thickness.", "The moments are sizes, for each element's outermost atoms, however deep those lie. Each is within a sphere whose radius is about 0.4 of its atom's shortest bond, so a change in that bond at the face changes the value by that alone.", "The cut breaks 19.1 Mn–Au (2.78 Å) and 9.5 Au–Au (2.86 Å) bonds per nm², for the two new faces together.", "The slab is bare and stoichiometric. A learned potential (PET-OMat) chose its cut and starting positions, from which r²SCAN relaxed it. A reconstruction may have been missed, and no other thickness was tried.", "The values leave out spin–orbit coupling.", "The remaining notes are on the crystal's structure and ground state.", "r²SCAN can give a metal moments that are too large, or that the real one lacks, and can choose the wrong order.", "r²SCAN's large moments on Mn made several metals' volumes over 5% too large in our tests."], "caution": "The crystal's structure or ground state is in some doubt; see the notes after the results.", "values": {"surface_energy_J_per_m2": 1.04, "work_function_eV": 4.62, "tensile_surface_stress_averaged_over_directions_N_per_m": 1.7, "outer_atoms_move_out_from_slab_middle_A": {"Au": 0.02, "Mn": -0.01}, "moment_within_spheres_of_topmost_atoms_μB": {"Mn": 4.33}, "their_moment_within_spheres_in_the_crystal_μB": {"Mn": 4.15}}, "structure": {"cell": {"a": 3.387, "c": 8.754}, "sites": [["Mn", "2a", 0, 0, 0], ["Au", "4e", 0, 0, 0.3396]], "relaxed_in": "r²SCAN", "starting_structure": "a calculated one from the Materials Project", "slab": {"atoms": 15, "thickness_A": 12.0, "surface_cell": {"a": 4.79, "b": 4.99, "gamma": 118.7}}}, "ground_state": {"method": "r²SCAN", "program": "dft", "energy_above_hull_meV_per_atom": 0, "magnetic_order": "ferromagnetic", "kind_of_order_is_decided_in_this_method": false}, "notes_on_the_results": {"notes": ["The remaining notes are on the crystal's structure and ground state.", "The magnetic order is undecided, since the lowest states are too close to rank with confidence."]}, "run_times": {"this_property": ["The learned potential PET-OMat, first guess at the structure, which DFT may not use (3 atoms): 7 s on 4 vCPUs (Intel Xeon).", "The learned potential PET-OMat, screening and relaxations of candidate slabs, 3 runs (at most 96 atoms): from 21 s (1 face) to 74 s (12 faces) on 16 vCPUs, summing to 2.0 min.", "r²SCAN relaxation in a fixed cell, 2 runs (spin-polarised, cell with vacuum, 4 steps): 36 s (12 atoms, 121 k-points) and 49 s (15 atoms, 64 k-points) on 4 vCPUs.", "r²SCAN relaxation in a fixed cell, 3 runs (spin-polarised, cell with vacuum, 4 steps): from 37 s (12 atoms, 121 k-points) to 3.1 min (24 atoms, 48 k-points) on 16 vCPUs (AMD EPYC), summing to 4.7 min.", "r²SCAN single point, 5 runs (spin-polarised): from 31 s (3 atoms, 4,032 k-points) to 1.9 min (12 atoms, 256 k-points, cell with vacuum) on 4 vCPUs, summing to 5.3 min.", "r²SCAN single point, 4 runs (spin-polarised): from 32 s (6 atoms, 1,848 k-points) to 2.8 min (24 atoms, 88 k-points, cell with vacuum) on 16 vCPUs (AMD EPYC), summing to 5.0 min.", "Together these used 3.6 vCPU-hours.", "These runs were for 5 cuts of its faces together."]}}